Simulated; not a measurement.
{"formula": "Ca2CoSi2O7", "space_group": "P-42_1m", "property": "Raman spectrum", "method": {"name": "harmonic modes at Γ, from force constants by displacements in r²SCAN+U, and Born charges and Raman tensors by perturbation theory in PBEsol, with Placzek's formula for a powder's areas at 532 nm and 300 K, off resonance", "program": "The DFT code, with our own scripts for the modes, their symmetries and their areas", "known_error": "In our tests on 11 magnets with a gap, ten of them with a U, half of 62 measured Raman lines were met within 1.2%, and nine in ten within 3.8%."}, "notes": ["Strongest means of largest area. Widths aren't calculated, and a narrow line may stand taller.", "At third order the DFT code takes a magnet only in a GGA without a U, whose gap is usually far too narrow, and the response may then be several times too large. So the lines' areas, the permittivity and any longitudinal frequency are unsettled, and nothing that rests on them counts as a value.", "Only a few kinds of bond are examined in naming a mode's motion, so it may also stretch others.", "Scattering by magnons is left out.", "The remaining notes are on the crystal's structure and ground state.", "In our tests on oxides, the gap in r²SCAN with a U missed measured ones by 0.5 eV on average, and was about as often too wide as too narrow.", "r²SCAN+U can choose the wrong magnetic order, or give one to a crystal that really has none."], "caution": "Some of these results are doubtful; see the notes after them.", "values": {"lines_allowed_by_symmetry": 45, "strongest_line_cm-1": null, "strongest_line_percent_of_area": null, "strongest_line_efficiency_1e-9_per_cm_per_sr": null, "total_efficiency_1e-9_per_cm_per_sr": null, "lines": [{"frequency_cm-1": 65, "symmetry": "E", "area_percent_of_strongest": null, "kinetic_energy_and_motion": "O 49%, Ca 26%, Co 16%"}, {"frequency_cm-1": 83, "symmetry": "B1", "area_percent_of_strongest": null, "kinetic_energy_and_motion": "Ca 80%"}, {"frequency_cm-1": 117, "symmetry": "E", "area_percent_of_strongest": null, "kinetic_energy_and_motion": "O 40%, Ca 37%, Co 16%"}, {"frequency_cm-1": 125, "symmetry": "A1", "area_percent_of_strongest": null, "kinetic_energy_and_motion": "Ca 91%"}, {"frequency_cm-1": 128, "symmetry": "B1", "area_percent_of_strongest": null, "kinetic_energy_and_motion": "O 48%, Co 28%, Si 16%"}, {"frequency_cm-1": 133, "symmetry": "E", "area_percent_of_strongest": null, "kinetic_energy_and_motion": "O 50%, Ca 20%, Co 20%"}, {"frequency_cm-1": 155, "symmetry": "E", "area_percent_of_strongest": null, "kinetic_energy_and_motion": "O 47%, Ca 33%"}, {"frequency_cm-1": 162, "symmetry": "E", "area_percent_of_strongest": null, "kinetic_energy_and_motion": "Ca 60%, Co 18%, O 17%"}, {"frequency_cm-1": 162, "symmetry": "B1", "area_percent_of_strongest": null, "kinetic_energy_and_motion": "O 45%, Co 41%"}, {"frequency_cm-1": 170, "symmetry": "B2", "area_percent_of_strongest": null, "kinetic_energy_and_motion": "Ca 48%, O 33%, Co 17%"}, {"frequency_cm-1": 195, "symmetry": "A1", "area_percent_of_strongest": null, "kinetic_energy_and_motion": "O 62%, Si 27%; shifts Si₂O₇ groups"}, {"frequency_cm-1": 197, "symmetry": "E", "area_percent_of_strongest": null, "kinetic_energy_and_motion": "O 58%, Co 17%"}, {"frequency_cm-1": 199, "symmetry": "B2", "area_percent_of_strongest": null, "kinetic_energy_and_motion": "Co 47%, O 21%, Ca 20%"}, {"frequency_cm-1": 213, "symmetry": "A1", "area_percent_of_strongest": null, "kinetic_energy_and_motion": "O 46%, Ca 35%, Si 19%"}, {"frequency_cm-1": 246, "symmetry": "B1", "area_percent_of_strongest": null, "kinetic_energy_and_motion": "O 99%; bends Si₂O₇ groups"}, {"frequency_cm-1": 259, "symmetry": "E", "area_percent_of_strongest": null, "kinetic_energy_and_motion": "Ca 52%, O 45%"}, {"frequency_cm-1": 264, "symmetry": "A1", "area_percent_of_strongest": null, "kinetic_energy_and_motion": "Ca 59%, O 40%"}, {"frequency_cm-1": 265, "symmetry": "B2", "area_percent_of_strongest": null, "kinetic_energy_and_motion": "O 65%, Ca 27%; bends Si₂O₇ groups"}, {"frequency_cm-1": 275, "symmetry": "E", "area_percent_of_strongest": null, "kinetic_energy_and_motion": "Co 43%, O 33%, Ca 16%"}, {"frequency_cm-1": 286, "symmetry": "B2", "area_percent_of_strongest": null, "kinetic_energy_and_motion": "Ca 49%, O 40%"}, {"frequency_cm-1": 307, "symmetry": "A1", "area_percent_of_strongest": null, "kinetic_energy_and_motion": "O 93%; bends Si₂O₇ groups"}, {"frequency_cm-1": 311, "symmetry": "E", "area_percent_of_strongest": null, "kinetic_energy_and_motion": "O 64%, Si 19%; bends Si₂O₇ groups"}, {"frequency_cm-1": 337, "symmetry": "E", "area_percent_of_strongest": null, "kinetic_energy_and_motion": "O 76%; bends Si₂O₇ groups"}, {"frequency_cm-1": 367, "symmetry": "B2", "area_percent_of_strongest": null, "kinetic_energy_and_motion": "O 59%, Ca 24%, Si 17%; bends Si₂O₇ groups"}, {"frequency_cm-1": 427, "symmetry": "B1", "area_percent_of_strongest": null, "kinetic_energy_and_motion": "O 74%, Si 25%; bends Si₂O₇ groups"}, {"frequency_cm-1": 452, "symmetry": "E", "area_percent_of_strongest": null, "kinetic_energy_and_motion": "O 74%, Si 23%; bends Si₂O₇ groups"}, {"frequency_cm-1": 471, "symmetry": "A1", "area_percent_of_strongest": null, "kinetic_energy_and_motion": "O 94%; bends Si₂O₇ groups"}, {"frequency_cm-1": 475, "symmetry": "B2", "area_percent_of_strongest": null, "kinetic_energy_and_motion": "O 92%; bends Si₂O₇ groups"}, {"frequency_cm-1": 481, "symmetry": "E", "area_percent_of_strongest": null, "kinetic_energy_and_motion": "O 73%, Si 20%; bends Si₂O₇ groups"}, {"frequency_cm-1": 481, "symmetry": "B1", "area_percent_of_strongest": null, "kinetic_energy_and_motion": "O 68%, Co 17%; bends Si₂O₇ groups"}, {"frequency_cm-1": 535, "symmetry": "E", "area_percent_of_strongest": null, "kinetic_energy_and_motion": "O 73%, Si 19%; bends Si₂O₇ groups"}, {"frequency_cm-1": 595, "symmetry": "E", "area_percent_of_strongest": null, "kinetic_energy_and_motion": "O 79%; bends Si₂O₇ groups"}, {"frequency_cm-1": 613, "symmetry": "A1", "area_percent_of_strongest": null, "kinetic_energy_and_motion": "O 73%, Si 27%; bends Si₂O₇ groups"}, {"frequency_cm-1": 614, "symmetry": "B2", "area_percent_of_strongest": null, "kinetic_energy_and_motion": "O 78%, Si 16%; bends Si₂O₇ groups"}, {"frequency_cm-1": 656, "symmetry": "A1", "area_percent_of_strongest": null, "kinetic_energy_and_motion": "O 50%, Si 49%; stretches Si–O symmetrically"}, {"frequency_cm-1": 671, "symmetry": "B2", "area_percent_of_strongest": null, "kinetic_energy_and_motion": "Si 52%, O 47%; stretches Si–O symmetrically"}, {"frequency_cm-1": 839, "symmetry": "E", "area_percent_of_strongest": null, "kinetic_energy_and_motion": "O 88%; stretches Si–O symmetrically"}, {"frequency_cm-1": 906, "symmetry": "B2", "area_percent_of_strongest": null, "kinetic_energy_and_motion": "O 76%, Si 23%; stretches Si–O symmetrically"}, {"frequency_cm-1": 907, "symmetry": "A1", "area_percent_of_strongest": null, "kinetic_energy_and_motion": "O 79%, Si 21%; stretches Si–O symmetrically"}, {"frequency_cm-1": 909, "symmetry": "E", "area_percent_of_strongest": null, "kinetic_energy_and_motion": "O 57%, Si 43%; stretches Si–O antisymmetrically"}, {"frequency_cm-1": 909, "symmetry": "B1", "area_percent_of_strongest": null, "kinetic_energy_and_motion": "O 60%, Si 40%; stretches Si–O antisymmetrically"}, {"frequency_cm-1": 980, "symmetry": "E", "area_percent_of_strongest": null, "kinetic_energy_and_motion": "O 68%, Si 32%; stretches Si–O antisymmetrically"}, {"frequency_cm-1": 1012, "symmetry": "A1", "area_percent_of_strongest": null, "kinetic_energy_and_motion": "O 55%, Si 45%; stretches Si–O antisymmetrically"}, {"frequency_cm-1": 1015, "symmetry": "B2", "area_percent_of_strongest": null, "kinetic_energy_and_motion": "O 52%, Si 47%; stretches Si–O antisymmetrically"}, {"frequency_cm-1": 1028, "symmetry": "E", "area_percent_of_strongest": null, "kinetic_energy_and_motion": "O 73%, Si 27%; stretches Si–O antisymmetrically"}], "optical_modes_by_where_symmetry_allows_them": {"Raman": "10A1 + 7B1", "Raman and infrared": "10B2 + 18E", "neither Raman nor infrared": "6A2"}, "mean_electronic_permittivity_in_PBEsol": null}, "structure": {"cell": {"a": 7.832, "c": 5.004}, "sites": [["Ca", "4e", 0.1692, 0.6692, 0.4992], ["Co", "2a", 0, 0, 0], ["Si", "4e", 0.3592, 0.8592, 0.0699], ["O", "2c", 0, 0.5, 0.8149], ["O", "4e", 0.3571, 0.8571, 0.7507], ["O", "8f", 0.0817, 0.1863, 0.7755]], "relaxed_in": "r²SCAN+U (U = 2.3 eV on Co)", "starting_structure": "a calculated one from the Materials Project"}, "ground_state": {"method": "r²SCAN+U", "program": "dft", "energy_above_hull_meV_per_atom": 15, "magnetic_order": "antiferromagnetic"}, "notes_on_the_results": {"notes": ["Those differ slightly, which adds to the error of any difference between the runs, and can by itself fail a check.", "By the unsettled areas, the line of largest area, at 907 cm⁻¹ and of symmetry A1, has an efficiency of 42.1 × 10⁻⁹ per cm and steradian, and 22% of the area of all the transverse lines. Together, they have 195 × 10⁻⁹ per cm and steradian.", "In the vibration at 907 cm⁻¹, with the largest move of an atom taken as 0.1 Å, the first-order changes of length include −0.07 to +0.11 Å for Si–O (1.60 to 1.66 Å long, and changing most at 1.63), −0.07 Å for Co–O (1.95 Å long) and −0.05 to +0.01 Å for Ca–O (2.39 to 2.75 Å long, and changing most at 2.43).", "For the three strongest lines by the unsettled areas, the sites with at least 15% of the kinetic energy are: O3 (57%), O2 (22%) and Si (21%) in the A1 line at 907 cm⁻¹; Si (49%), O1 (22%) and O3 (15%) in the A1 line at 656 cm⁻¹; O2 (38%), O3 (22%) and Si (19%) in the E line at 311 cm⁻¹. An element's sites are numbered in the structure's order.", "With a least direct gap of only 1.19 eV in PBEsol, the Raman strengths are rough, and in our test a gap of 1.2 eV gave ZnO the wrong strongest line. They grow fast as a gap narrows, so any error in the gap shows in them, and a laser of 2.33 eV that is near the real gap, or above it, gives other strengths, by resonance.", "Polar modes are given at their transverse frequencies, with only the Raman area that is scattered within about 15 cm⁻¹ of those. Their longitudinal and oblique waves scatter at other frequencies, up to 1077 cm⁻¹, and are left out of the lines, the total and the shares.", "Its harmonic spectrum, by frozen waves, has a mode of 29i cm⁻¹ at X, so the crystal may distort at 0 K, and all of this is for the undistorted structure."]}, "run_times": {"this_property": ["r²SCAN+U finite-difference Γ-point phonons with their ground state (24 atoms, 45 k-points, spin-polarised): 25 min on 16 vCPUs (AMD EPYC).", "PBEsol single point (24 atoms, 45 k-points, spin-polarised): 19 s on 4 vCPUs (AMD EPYC).", "PBEsol DFPT Raman tensors and χ⁽²⁾ with their ground state (24 atoms, 45 k-points, 96-point k-mesh for the field's response in a reduced basis, spin-polarised): 14 min on 16 vCPUs (AMD EPYC).", "PBEsol single point (24 atoms, 45 k-points, spin-polarised): 36 s on 4 vCPUs (AMD EPYC).", "PBEsol single point (24 atoms, 128 k-points, spin-polarised): 19 s on 16 vCPUs (AMD EPYC).", "PBEsol DFPT permittivity and Born charges with their ground state (24 atoms, 45 k-points, 96-point k-mesh for the field's response in a reduced basis, spin-polarised): 2.3 min on 16 vCPUs (AMD EPYC).", "PBEsol single point with band energies, 2 runs (24 atoms, 128 k-points, spin-polarised): 30 s (bands at 43 k-points) and 31 s (bands at 16 k-points) on 16 vCPUs (AMD EPYC).", "Together these used 11 vCPU-hours."]}}